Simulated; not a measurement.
{"formula": "MgAsS2Br", "space_group": "C2/m", "property": "spin–orbit splittings at the band edges", "method": {"name": "r²SCAN with spin–orbit coupling", "program": "dft", "known_error": "In our tests on 11 semiconductors with no atom heavier than tellurium, r²SCAN's split-off energies were typically 5% under the measured ones (in Carrier and Wei, arXiv:cond-mat/0403409), while its gaps are usually too narrow, and its spin splittings have had only one test against measurement (Sakano et al., arXiv:1205.3005)."}, "notes": ["The bands, and so the gap, were made self-consistent with spin–orbit coupling, with no atom moved.", "The crystal has an inversion, which with time reversal keeps every level twofold, so no band's spins are split.", "Coordinates of k are in the reciprocal axes of the conventional cell.", "The remaining notes are on the crystal's structure and ground state.", "The gap in r²SCAN+rVV10 is typically 20 to 30% too narrow, by our tests."], "values": {"r²SCAN_gap_without_the_coupling_eV": 1.61, "r²SCAN_gap_with_the_coupling_eV": 1.59, "valence_top_at": "near k = (0.54, 0, 0.13)", "conduction_bottom_at": "near k = (0.67, 0, 0)", "valence_spin_splitting_meV": 0, "valence_spin_splitting_coefficient_α_eV_Å": 0, "conduction_spin_splitting_meV": 0, "conduction_spin_splitting_coefficient_α_eV_Å": 0}, "structure": {"cell": {"a": 12.539, "b": 3.672, "c": 9.572, "beta": 90.91}, "sites": [["Mg", "2a", 0, 0, 0], ["Mg", "2c", 0, 0, 0.5], ["As", "4i", 0.3003, 0, 0.1735], ["S", "4i", 0.0828, 0, 0.7594], ["S", "4i", 0.3591, 0, 0.951], ["Br", "4i", 0.3693, 0, 0.5828]], "relaxed_in": "r²SCAN+rVV10", "starting_structure": "a calculated one from the Open Quantum Materials Database"}, "ground_state": {"method": "r²SCAN+rVV10", "program": "dft", "energy_above_hull_meV_per_atom": 21, "magnetic_order": "none"}, "notes_on_the_results": {"notes": ["Without the coupling, neither edge is a threefold level that lies clear of the other bands, so no split-off energy is given."]}, "run_times": {"this_property": ["r²SCAN single point, 2 runs (10 atoms): 6 s (40 k-points) and 13 s (160 k-points) on 4 vCPUs (Intel Xeon).", "r²SCAN single point with band energies (10 atoms, 40 k-points, bands at 105 k-points): 15 s on 16 vCPUs (Intel Xeon).", "r²SCAN single point with band energies, 3 runs (10 atoms, 40 k-points): from 12 s (bands at 49 k-points) to 15 s (bands at 15 k-points) on 4 vCPUs (Intel Xeon), summing to 39 s.", "r²SCAN+SOC single point with band energies (10 atoms, 40 k-points, with a search for the band edges over many further k-points): 10 s on 16 vCPUs (Intel Xeon).", "Together these used 11 vCPU-minutes."]}}